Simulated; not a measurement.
{"fragment": "CoCl", "formula": "CoCl", "covered_by": "CH3*, 8 in the cell, or 6.8 a nm²", "face": "CoSi(100)", "about": "Part of a network of reactions for the thermal atomic layer deposition of CoSi on itself. The slab was cut from the crystal at rev-vdW-DF2's lattice (a = 4.419 Å), and is 7.5 Å thick, with its lowest 50% of atoms held and Co and Si outermost. In rev-vdW-DF2 it had the lowest surface energy, by only 1 to 3%, of 29 endings of 6 low-index faces that aren't polar, each in its smallest cell, at chemical potentials midway between those of the film's equilibria with its two neighbouring solids. In rev-vdW-DF2's tests of this slab with Cl, CO and an adatom, a finer k-mesh than the energies' moved an energy of adsorption by up to 0.008 eV (0.5%), a wider cell (where the site was the same) by 0.005 eV (0.3%), and more held layers by 0.01 eV (0.7%), where the percentages are of those energies' mean size. The clean slab has no moment in rev-vdW-DF2, but r²SCAN+rVV10 has a magnetic state that is 20 meV an atom lower, which isn't used.", "method": "Plane-wave PAW DFT in our DFT code. rev-vdW-DF2 made the structures and vibrations, from starts that learned potentials proposed, and r²SCAN+rVV10, optB88-vdW and RPBE are single points on those structures. optB88-vdW is close kin to rev-vdW-DF2, so their agreement shows little. RPBE has no dispersion, so it binds large fragments too weakly, to the slab and to each other. A star marks what is adsorbed. Energies are electronic, with no zero-point energy unless they say so. PET-MAD ran with D3 dispersion. The slab is Co48Si48, with its lowest 48 atoms held, in a cell of 1.17 nm² by 22.5 Å, with a dipole correction. Its k-mesh is 2×2 shifted for structures and 3×3 for energies, which are extrapolated from a Gaussian smearing of 0.2 eV. Each energy had a search for lower electronic states. rev-vdW-DF2's also tested for a magnet, and the other methods have spin only where it found one. In a bond or a structure the slab's atoms are marked (s) and the layer's (l), and z is from the slab's highest atom under the layer alone. Atoms count as bonded within 1.22 times the sum of their covalent radii plus 0.1 Å, and hollows of different stacking aren't told apart. Wavenumbers are with the slab held still, so by the reduced mass the stretch of a bond to one of its atoms is too low, by up to about half where that atom is much the lighter. The layer is held still too, so the stretch of a heavy atom's bond to one of its light atoms can be several times too low. The layer's copies are spectators, and whatever the equation names is added to them. Every structure has that same count, which stay whole on the slab but are arranged anew, and its energy is taken against the layer alone, as its own search arranged it, which needn't be the lowest way. What is added can squeeze the spectators into the rest of a small cell, which can cost more than on a wide face at this coverage. Only a metal atom that is added, bare or in a complex, may bond to spectators, and not if one of its ligands is their like. Any other bond to one counts as another species, and so as another step. Whether such a layer would form, or last at a process's temperature, isn't tested here.", "the_layer_alone_in_rev-vdW-DF2": {"copies_by_their_bonds": {"C to 1 Co and 1 Si; H to 1 Co": 4, "C to 1 Co": 2, "C to 1 Si": 2}}, "known_errors": ["Against 9 binding energies of H, O and small molecules on Ru, Rh and Ir, derived from measurements, the mean absolute error was 0.33 eV (29% of the mean size) in rev-vdW-DF2, 0.49 (43%) in r²SCAN+rVV10, 0.33 (29%) in optB88-vdW and 0.29 (25%) in RPBE. In rev-vdW-DF2, all of them were too strong. RPBE's error is mostly that of NH₃ and two alkanes, which it binds too weakly or not at all. In rev-vdW-DF2, 7 differences between them of over 0.2 eV (0.61 on average) were 25% off, and 100% had the right sign. So rev-vdW-DF2 missed our pass mark (0.2 eV and 25%, with differences under 50% off and 85% right in sign). Trends between faces are barely tested. No measured case had a halogen, a precursor or a large ligand, or was on Mo or a compound.", "In all 26 whole reactions that were checked against tabulated enthalpies (of metal halides, carbonyls and RuO₄), all four methods put the way from the gaseous precursor to the film too far uphill, by a mean 1.6 to 1.9 eV a molecule (47% to 57% of the mean size). Their spread doesn't show this error, and how it's shared among the steps is unknown.", "That check is of clean faces. Among spectators only two values were checked, water's binding among O on Ru and CO's barrier to burning among O on Rh (with 0.44 of a layer, against the measured 0.5), and the mean absolute error was 0.18 eV (20% of the mean size) in rev-vdW-DF2, 0.33 (37%) in r²SCAN+rVV10, 0.18 (21%) in optB88-vdW and 0.27 (30%) in RPBE. These are too few for a pass.", "A lower arrangement may exist. A fragment that is no step's reactant has seldom had such a start.", "Of 161 random states and tops on covered faces, a search twice as long from another seed found one lower by over 0.1 eV for 29 (18%), by 1.12 eV at most, and only a higher one for 25. It found one for 1 of the 2 that had none.", "In 14 random cases with no spin in the narrower cells, VASP's r²SCAN+rVV10 gave the saddles' heights over their two ends within 0.008 eV of this program's on average (1.0% of their mean size), and 0.04 eV at worst."], "search": "The learned potential PET-MAD relaxed 68 starts, and then 32 changes to the lowest. Some were set aside, as it broke up (2 starts); a spectator broke up (2 starts). Another learned potential relaxed the lowest again. DFT relaxed 5 of the proposed structures.", "reaction": "Co(solid) + HCl(g) → CoCl* + 0.5 H2(g)", "its_energy_eV": {"covered": {"rev-vdW-DF2": -0.67, "r²SCAN+rVV10": -0.54, "optB88-vdW": -0.7, "RPBE": -0.09, "range": "0.61 eV, 122% of their mean size (0.16 eV without RPBE)", "signs": "agree"}, "clean": {"rev-vdW-DF2": -0.84, "optB88-vdW": -0.91, "RPBE": -0.59}}, "rise_from_the_clean_face_eV": {"rev-vdW-DF2": 0.17, "r²SCAN+rVV10": 0.13, "optB88-vdW": 0.22, "RPBE": 0.5, "range": "0.37 eV, 145% of their mean size (0.09 eV without RPBE)", "signs": "agree"}, "in_rev-vdW-DF2": {"bonded": "Co to 3 Co and 2 Si; Cl to 1 Co; Co to a spectator's C", "bonded_on_the_clean_face": "Co to 3 Co and 2 Si; Cl to 1 Co", "bonds_to_the_slab_Å": {"Co1–Si(s)": [2.17, 2.27], "Co1–Co(s)": [2.42, 2.68, 2.69], "Cl2–Co(s)": [2.28]}, "own_bonds_Å": {"Co1–Cl2": 2.19}, "bader_charge_e": -0.44, "bader_charges_e": {"Co1": 0.08, "Cl2": -0.52}, "work_function_eV": {"the_layer_alone": 4.32, "with_it": 4.43}, "moment_of_the_cell_μB": 0.76, "wavenumbers_cm-1": "135 166 200 210 262 336", "to_the_nearest_spectators_Å": ["Co1–C(l) 1.96", "Cl2–H(l) 2.64", "Cl2–C(l) 3.10"], "structure_Å": "Co1 0.00 0.00 0.90; Cl2 -1.75 -0.73 1.99; Co(s) 0.36 -1.77 -1.08; Si(s) -0.74 0.49 -1.08; Si(s) 2.02 -0.23 -0.11; Co(s) 0.95 1.93 -0.22; Co(s) -2.14 -1.15 -0.22; C(l) 0.72 1.51 1.93; H(l) -4.00 0.64 2.14; C(l) -1.42 -3.81 1.86"}, "notes": ["The solid metal has r²SCAN+rVV10's own change with spin, which is larger than rev-vdW-DF2's. So no energy against it is given in that method where the surface takes rev-vdW-DF2's."], "notes_on_the_results": {"doubts": ["CoCl* has a moment, but r²SCAN+rVV10 would make the whole slab a magnet. So that method ran without spin, and its energy includes rev-vdW-DF2's change with spin, of -0.01 eV.", "CoCl* on the clean face has a moment, but r²SCAN+rVV10 would make the whole slab a magnet. So that method ran without spin, and its energy includes rev-vdW-DF2's change with spin, of -0.07 eV."]}, "run_times": ["a search for a fragment's layers with the learned potential PET-MAD (168 atoms): 8,293 s on 16 vCPUs (AMD EPYC).", "anneals by molecular dynamics, and relaxations with a learned potential, and not DFT (128 atoms): 125 s on one shared H100.", "relaxations with a learned potential, and not DFT, 2 runs (128 to 130 atoms): 2 s each on one shared H100.", "rev-vdW-DF2 relaxation of a slab in our DFT code, 10 runs (128 to 130 atoms): 115 to 823 s each on 16 vCPUs (AMD EPYC, Intel Xeon).", "rev-vdW-DF2 single point on a slab in our DFT code, with a search for lower electronic states, 4 runs (128 to 130 atoms): 31 to 1,154 s each on 16 vCPUs (AMD EPYC, Intel Xeon).", "a search for a fragment's poses with the learned potential PET-MAD (98 atoms): 263 s on 16 vCPUs (AMD EPYC).", "a search for a fragment's poses among spectators with the learned potential PET-MAD (130 atoms): 608 s on 16 vCPUs (AMD EPYC).", "r²SCAN+rVV10 single point on a slab in our DFT code, with a search for lower electronic states, 2 runs (128 to 130 atoms): 174 to 210 s each on 16 vCPUs (AMD EPYC).", "optB88-vdW single point on a slab in our DFT code, with a search for lower electronic states (128 atoms): 61 s on 16 vCPUs (AMD EPYC).", "RPBE single point on a slab in our DFT code, with a search for lower electronic states (128 atoms): 62 s on 16 vCPUs (AMD EPYC).", "rev-vdW-DF2 single point on a slab in our DFT code, with a search for lower electronic states (130 atoms): 466 s on 32 vCPUs (Intel Xeon).", "rev-vdW-DF2 force constants of an adsorbate by finite differences in our DFT code (130 atoms): 440 s on 16 vCPUs (AMD EPYC).", "optB88-vdW single point on a slab in our DFT code, with a search for lower electronic states (130 atoms): 850 s on 32 vCPUs (Intel Xeon).", "RPBE single point on a slab in our DFT code, with a search for lower electronic states (130 atoms): 414 s on 32 vCPUs (AMD EPYC)."]}